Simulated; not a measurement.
{"formula": "C14H18F4I2N2S2", "space_group": "P-1", "property": "band gap", "method": {"name": "HSE06, without phonons or spin–orbit coupling, but for the values that name the coupling", "program": "dft", "known_error": "In our tests on crystals of molecules or rare-gas atoms, HSE06's gap was 2 to 4.6 eV narrower than our G₀W₀'s and 3.8 narrower than one measured band gap, though 0.3 above one edge of absorption."}, "notes": ["HSE06's band edges were sought on its k-mesh, at points where the ground state's bands lie at or near their edges, and where its own levels pointed to a narrower gap. So a place that symmetry doesn't fix is usually taken from those bands, and is only rough.", "The change that spin–orbit coupling makes to the gap is from HSE06 made self-consistent with it.", "Coordinates of k are in the reciprocal axes of the conventional cell."], "values": {"band_gap_eV": 4.23, "gap_type": "indirect", "valence_top_at": "near k = (0.13, 0.43, −0.49)", "conduction_bottom_at": "zone-boundary point k = (0, 0, 0.5)", "least_direct_gap_eV": 4.31, "least_direct_gap_at": "Γ", "band_gap_with_spin_orbit_eV": 4.24, "least_direct_gap_with_spin_orbit_eV": 4.32}, "structure": {"cell": {"a": 5.131, "b": 6.005, "c": 15.119, "alpha": 100.48, "beta": 95.95, "gamma": 99.8}, "sites": [["C", "2i", 0.0199, 0.0087, 0.3495], ["C", "2i", 0.249, 0.9768, 0.2957], ["C", "2i", 0.2605, 0.4613, 0.3922], ["C", "2i", 0.314, 0.578, 0.943], ["C", "2i", 0.4067, 0.6966, 0.0311], ["C", "2i", 0.4118, 0.3803, 0.9131], ["C", "2i", 0.4647, 0.3856, 0.3334], ["H", "2i", 0.0534, 0.1469, 0.626], ["H", "2i", 0.0979, 0.5078, 0.3511], ["H", "2i", 0.1445, 0.9522, 0.6933], ["H", "2i", 0.1811, 0.8341, 0.2374], ["H", "2i", 0.3525, 0.6108, 0.4454], ["H", "2i", 0.3681, 0.6513, 0.6233], ["H", "2i", 0.4107, 0.933, 0.3392], ["H", "2i", 0.4771, 0.1517, 0.2182], ["H", "2i", 0.4569, 0.4739, 0.6994], ["N", "2i", 0.3429, 0.1848, 0.2614], ["S", "2i", 0.1196, 0.238, 0.4494], ["I", "2i", 0.037, 0.6939, 0.8563], ["F", "2i", 0.3171, 0.887, 0.0653], ["F", "2i", 0.3383, 0.2614, 0.8273]], "relaxed_in": "r²SCAN+rVV10", "starting_structure": "a measured one from the Crystallography Open Database"}, "ground_state": {"method": "r²SCAN+rVV10", "program": "dft", "energy_above_hull_meV_per_atom": 273, "band_gap_eV": 3.32, "band_gap_with_spin_orbit_eV": 3.33, "magnetic_order": "none"}, "notes_on_the_results": {"notes": ["The remaining notes are on the crystal's structure and ground state.", "Its volume ends 5% smaller than in the measured structure from which it began. The calculation leaves out thermal and zero-point expansion."]}, "run_times": {"this_property": ["HSE06 single point with band energies, 2 runs (42 atoms, 12 k-points): 30 s (bands at 2 k-points) and 47 s (bands at 9 k-points) on 16 vCPUs (Intel Xeon).", "HSE06+SOC single point with band energies (42 atoms, 12 k-points, bands at 2 k-points): 3.3 min on 32 vCPUs (Intel Xeon).", "Together these used 2.1 vCPU-hours."]}}